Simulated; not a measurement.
{"formula": "Sr6RhPd2", "space_group": "P2_1/c", "property": "Bader charges", "method": {"name": "r²SCAN, with Bader's analysis of the density", "program": "our DFT code", "known_error": "In our tests on over 100 crystals, our DFT code's and VASP's mean charges of an element differed by 0.01 e in the median, and by about 0.3 e at most, in perchlorates, where our DFT code's match a calculation with all the electrons."}, "notes": ["A Bader charge is not an oxidation state: in a salt it's usually smaller, and in an alloy it also counts how the atoms share the space.", "Our own script averages the atoms' charges, and gives any maximum of the density on a bond between two like atoms of a non-metal or metalloid to those atoms.", "Electrons between the atoms, as in an electride, count as an atom's unless the density has a maximum there."], "structure": {"cell": {"a": 7.246, "b": 8.105, "c": 12.989, "beta": 123.54}, "sites": [["Sr", "4e", 0.0973, 0.183, 0.4333], ["Sr", "4e", 0.2503, 0.666, 0.4231], ["Sr", "4e", 0.398, 0.0498, 0.2463], ["Rh", "2a", 0, 0, 0], ["Pd", "4e", 0.1896, 0.1143, 0.7352]], "relaxed_in": "r²SCAN", "starting_structure": "a calculated one from the Alexandria database"}, "values": {"mean_charges_e": {"Sr": 1.05, "Rh": -2.19, "Pd": -2.06}, "mean_basin_volumes_Å3": {"Sr": 28.5, "Rh": 44.5, "Pd": 51.2}}, "ground_state": {"method": "r²SCAN", "program": "our DFT code", "energy_above_hull_meV_per_atom": 44, "magnetic_order": "none"}, "run_times": {"this_property": ["Our DFT code, r²SCAN single point with Bader charges (18 atoms, 140 k-points): 29 s on 16 vCPUs (AMD EPYC)."]}}